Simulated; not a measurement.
{"formula": "Rb7Au4Br", "space_group": "Cm", "property": "orbital make-up of the electronic states", "method": {"name": "r²SCAN, with Löwdin's projections of the states", "program": "our DFT code", "known_error": "In our tests on 61 crystals, our DFT code and VASP agreed within 0.05 eV on a centre and 1 point on a share nine times in ten, but another choice of orbitals often changes a share by 10 to 60% of itself, and typically moves a centre by 0.1 eV, or by 0.3 for an early metal's d and 0.7 for a metal's p."}, "notes": ["Our DFT code projects the states on free atoms' orbitals, made orthogonal by Löwdin's method, and our own script averages over energy, so counts and shares are approximate.", "A shell's centre is the mean energy of the middle 80% of its filled states, over all its element's atoms, and its marks are the means around their 10% and 90% points. Its count includes its share of the bonds, so a formally empty shell has one too.", "Energies are from the Fermi level, and states are counted down to −12 eV, or −17 for Rb 4p and Br 4p. A shell may have gaps between its marks, so its centre is a mean and needn't be a level. Weight in a distant band can pull a mark far out, and the centre too.", "Densities of states are of both spins, and are converged to about 5%, except beside narrow peaks and in dips. Those at the Fermi level are averaged over about 0.1 eV, so beside a steep edge they take in its tail.", "The empty d shell of Rb isn't projected on, though those of Ca, Sr and Ba are. So the other atoms' figures take in part of that weight, and can read up to about a fifth higher than they would beside one of those three.", "These states are calculated without spin–orbit coupling, which would split Au 5d, Br 4p and Rb 4p."], "caution": "Some of these results are doubtful; see the notes after them.", "values": {"filled_shells": {"Rb 4p": {"electrons_per_atom": 6.0, "centre_eV": -13.26, "lower_mark_eV": -13.4, "upper_mark_eV": -13.1}, "Au 5d": {"electrons_per_atom": 9.9, "centre_eV": -4.18, "lower_mark_eV": -4.3, "upper_mark_eV": -4.1}, "Br 4p": {"electrons_per_atom": 5.8, "centre_eV": -4.95, "lower_mark_eV": -5.1, "upper_mark_eV": -4.7}}, "states_at_the_fermi_level_per_eV_per_atom": 0.57, "mean_states_per_eV_per_atom_in_ranges_from_the_fermi_level": {"−1.5 to 0 eV": 0.11, "−0.3 to 0 eV": 0.43, "0 to 0.3 eV": 0.65, "0 to 1.5 eV": 0.64}, "shares_at_the_fermi_level_percent": {"Br 4p": 1, "the rest": 99}, "states_at_the_fermi_level_per_eV_per_atom_of_its_element": {"Au 5d": 0.008, "Br 4p": 0.05}}, "structure": {"cell": {"a": 16.513, "b": 4.7, "c": 14.515, "beta": 105.9}, "sites": [["Rb", "2a", 0, 0, 0], ["Rb", "2a", 0.0599, 0, 0.2981], ["Rb", "2a", 0.2608, 0, 0.8882], ["Rb", "2a", 0.3753, 0, 0.3994], ["Rb", "2a", 0.4757, 0, 0.7031], ["Rb", "2a", 0.6833, 0, 0.5785], ["Rb", "2a", 0.761, 0, 0.1459], ["Au", "2a", 0.0213, 0, 0.5341], ["Au", "2a", 0.4149, 0, 0.1368], ["Au", "2a", 0.6212, 0, 0.9226], ["Au", "2a", 0.7179, 0, 0.3617], ["Br", "2a", 0.8537, 0, 0.7767]], "relaxed_in": "r²SCAN", "starting_structure": "a calculated one from the Alexandria database"}, "ground_state": {"method": "r²SCAN", "program": "our DFT code", "energy_above_hull_meV_per_atom": 65, "magnetic_order": "none"}, "notes_on_the_results": {"notes": ["Within 1.5 eV of the Fermi level the density of states, per eV and atom and averaged over about 0.1 eV, is highest (0.83) at the upper end of that range. Unaveraged, it is under 0.002, as in a gap or a very light band, from about −3.08 to −0.63 eV.", "The rest of the states lies in shells that aren't named, such as most elements' outer s, or in no orbital, as between the atoms. At the Fermi level it is so large that the named shells are a poor description. Most metals' empty p shells aren't projected on, so their neighbours' counts and shares take in part of that weight."]}, "run_times": {"this_property": ["Our DFT code, r²SCAN single point with density of states (12 atoms, 192 k-points, 1,125-point k-mesh for the density of states): 7.7 min on 16 vCPUs (Intel Xeon)."]}}